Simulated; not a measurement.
{"property": "XPS core-level shifts at a defect", "host": "monoclinic HfO₂", "formula": "HfO2", "space_group": "P2_1/c", "defect": "F on a site of O next to F on a site of O", "symbol": "F_O–F_O(0)", "charge": 0, "series": ["Core-level shifts of F in monoclinic HfO₂", "Core-level shifts of the host's atoms around a guest on a site of O next to F on a site of O in monoclinic HfO₂"], "method": "Every value is calculated by DFT, and not measured, in the plane-wave PAW program VASP 6.6.1. The cell has 144 sites, on a lattice from r²SCAN in our DFT code, with one mean-value k-point, a cutoff of 410 eV and the PAW files F, Hf_sv_GW and O. The start is the lowest state of this charge in an earlier search of many sites, shapes and spins, in r²SCAN and HSE06. Its relaxation is in the meta-GGA r²SCAN, as a closed shell. That state's bonds, charges and core levels are used to choose at most three atoms, within 5.5 Å of the defect. On that structure, r²SCAN, the screened hybrid HSE06 and the GGA PBEsol give each one's binding energy as the difference of two total energies (ΔSCF), without and with a whole core hole. Its electron leaves the cell, the valence electrons relax, and the atoms and the other core electrons are held. The hole has no spin, and there is no spin–orbit coupling. Such an energy holds a constant of the PAW file, so only its shift is given, from a reference in the same supercell. Our own code aligns each cell with the perfect one by its far atoms' core levels, and takes out the potential of a charged defect's images, as Kumagai and Oba's point charges (Phys. Rev. B 89, 195205) in the crystal's calculated static permittivity. Bader charges are from critic2, with the smooth valence density summed in the whole density's basins, so they can differ from all-electron ones. The warm-ups start from neutral atoms' density, which in a charged cell draws a harmless warning from VASP's mixer (BRMIX).", "definitions": "A positive shift is to a higher binding energy. It's that between two peaks of one sample, with one Fermi level, in the limit of few defects. A defect that moves the Fermi level also moves all the peaks together, which isn't counted. A charged defect's own potential is counted, with no screening by free carriers or by a nearby defect of the other sign. The initial-state part is from the Kohn–Sham core level in the ground state, and the screening part is the rest, which is negative where the electrons screen the hole better than at the reference. The final state is the one that an SCF with a closed shell reached, and there are no satellites, widths or intensities. Few atoms lie beside a dilute defect, so a shift doesn't show that its peak could be seen. A small v is a vacancy.", "lab_check": "This method missed its lab check, whose mark was a mean miss of 25%. On 36 shifts of a host's atom with one or two known bonds changed, r²SCAN's mean miss was 0.63 eV, or 56% of the measured shifts' mean size (59% in HSE06 and 52% in PBEsol). Of the 34 that were measured at 0.3 eV or more, it gave 33 the right sign and 1 almost no shift, but it gave the smaller shift of Si–H in silicon the wrong sign. All are lines of O, C, Si, Ge or As, so no metal's line was checked, and none was measured at a lone defect in a bulk crystal. They are of the same bond at a surface, at an interface or in a film, where its strain, screening and charge differ. Our shift was too large in 13 of the 14 where our defect was charged (mostly O–H), and too small in 15 of the 22 where it was neutral. On 6 shifts between two forms of a guest, mostly in heavily doped or implanted samples, r²SCAN's mean miss was 2.55 eV (89%), with every sign right. Most of that miss is from two shifts in SiO₂ between forms of opposite charge, which it made about 2.5 times too large.", "known_error": "In our tests in r²SCAN, a cell about twice as large moved 35 shifts at 16 charged defects by a mean 0.02 eV (1.5% of their mean size) and at most 0.08, and 12 shifts at 6 neutral ones by a mean 0.04 eV (6%) and at most 0.15, at a deep defect in silicon. A cutoff of 600 eV with harder PAW files for the light elements moved 20 shifts by a mean 0.01 eV (0.7%). Like atoms' core levels in the perfect cells differ by up to 0.04 eV, and mostly by under 0.01, so a shift of under 0.1 eV means little. Searching 61 defects again, with three times the random moves, found a lower state at 7 of their 183 stable charges (4%).", "notes": ["In our tests on a few gas molecules, this PAW file for Hf, with its frozen core, made Hf 4f shifts from the HfO₂ molecule's line about 0.3 eV (19%) larger than all-electron ΔSCF's in PySCF."], "lines": [{"line": "F 1s", "atom": "F1", "which": "the defect's own F", "neighbours_in_r²SCAN": "3 Hf at 2.15 to 2.58 Å, 1 F at 2.27 Å and 5 O at 2.50 to 2.72 Å", "Bader_charge_in_r²SCAN_e": -0.79, "against": "the line of F_O(+1) in the same crystal", "shift_eV": {"r²SCAN": -0.95, "HSE06": -0.97, "PBEsol": -0.92}, "agreement_between_methods": "The three methods agree on the sign. They span 0.05 eV, or 5% of their mean size.", "parts_in_r²SCAN_eV": {"initial_state": -0.85, "screening": -0.1}, "alignment_and_images_included_in_r²SCAN_eV": -0.18, "reference_sites_in_r²SCAN": [{"neighbours": "3 Hf at 2.15 to 2.28 Å and 6 O at 2.48 to 2.77 Å", "Bader_charge_e": -0.79}]}, {"line": "F 1s", "atom": "F2", "which": "the defect's own F", "neighbours_in_r²SCAN": "3 Hf at 2.20 to 2.29 Å, 1 F at 2.27 Å and 5 O at 2.55 to 2.77 Å", "Bader_charge_in_r²SCAN_e": -0.82, "against": "the line of F_O(+1) in the same crystal", "shift_eV": {"r²SCAN": -1.39, "HSE06": -1.45, "PBEsol": -1.3}, "agreement_between_methods": "The three methods agree on the sign. They span 0.15 eV, or 11% of their mean size.", "parts_in_r²SCAN_eV": {"initial_state": -1.08, "screening": -0.31}, "alignment_and_images_included_in_r²SCAN_eV": -0.18, "reference_sites_in_r²SCAN": [{"neighbours": "3 Hf at 2.15 to 2.28 Å and 6 O at 2.48 to 2.77 Å", "Bader_charge_e": -0.79}]}, {"line": "Hf 4f", "atom": "Hf4", "which": "the Hf whose bonds the defect changes most, or one of several such, which is on or near a site of its own, 1.9 Å from the nearest part of the defect", "neighbours_in_r²SCAN": "5 O at 2.04 to 2.36 Å and 2 F at 2.20 to 2.58 Å", "Bader_charge_in_r²SCAN_e": 2.35, "against": "the line of Hf in the perfect crystal", "shift_eV": {"r²SCAN": -0.29, "HSE06": -0.3, "PBEsol": -0.17}, "agreement_between_methods": "The three methods agree on the sign. They span 0.13 eV, or 51% of their mean size.", "parts_in_r²SCAN_eV": {"initial_state": 0.24, "screening": -0.53}, "alignment_and_images_included_in_r²SCAN_eV": 0.01, "reference_sites_in_r²SCAN": [{"neighbours": "7 O at 2.04 to 2.25 Å", "Bader_charge_e": 2.65}]}], "structure_in_r²SCAN": {"shape": "One F lies 0.67 Å from a 3-fold site of O, with 3 Hf at 2.15 to 2.58 Å, 1 F at 2.27 Å and 5 O at 2.50 to 2.72 Å. One F lies between the sites, with 3 Hf at 2.20 to 2.29 Å, 1 F at 2.27 Å and 5 O at 2.55 to 2.77 Å. A 3-fold site of O is empty, 3.42 Å from the F and 1.59 Å from the F. Those two atoms are 2.27 Å apart. The empty site of O is of kind 2 of 2, which has 3 Hf at 2.04 to 2.14 Å in the perfect crystal. The site of O that holds F is of kind 2 of 2, which has 3 Hf at 2.04 to 2.14 Å in the perfect crystal.", "largest_force_eV_per_Å": 0.03, "triplet_above_the_closed_shell_at_this_structure_and_k_point_eV": 1.11, "nearest_and_most_shifted_atoms": {"columns": "atom, x, y and z (Å from the defect's middle), Bader charge (e), and initial-state shift (eV; F 1s, Hf 4f and O 1s) from its own site in the perfect crystal, or for one of the defect's own atoms from its reference", "rows": ["F1 -0.354 -0.944 1.567 -0.79 -0.85", "F2 0.067 0.633 -0.014 -0.82 -1.08", "Hf3 1.845 1.297 -1.303 +2.34 +0.01", "Hf4 -0.855 -1.133 -0.953 +2.35 +0.24", "Hf5 1.657 -1.694 1.381 +2.66 +0.35", "Hf6 -0.441 0.923 -3.520 +2.18 -0.55", "Hf7 -1.300 1.018 1.768 +2.69 +0.39", "O8 -1.977 -0.143 -2.484 -1.36 +0.27", "O9 0.492 -3.258 2.003 -1.28 -0.02", "O10 1.247 1.991 -3.186 -1.30 +0.09", "O11 -0.606 0.384 3.711 -1.29 -0.08", "O12 0.884 2.971 -0.620 -1.29 -0.10", "O13 -2.374 -0.100 0.134 -1.35 +0.10", "O14 0.410 2.066 2.079 -1.28 +0.05", "O15 2.646 -0.120 0.137 -1.36 -0.05", "O16 0.839 -2.178 -0.519 -1.31 +0.23", "O17 3.148 2.433 0.393 -1.35 -0.18", "Hf18 1.997 -3.775 -1.266 +2.65 +0.18"]}, "references": {"F_O(+1)": "One F lies on a 3-fold site of O, with 3 Hf at 2.15 to 2.28 Å and 6 O at 2.48 to 2.77 Å. The site of O that holds F is of kind 2 of 2, which has 3 Hf at 2.04 to 2.14 Å in the perfect crystal."}, "primitive_cell_Å": ["5.1136 0.0000 -0.0068", "0.0000 5.1816 0.0000", "-0.8647 0.0000 5.2237"], "supercell_matrix": [[-1, 2, -1], [1, 2, 1], [2, -1, -1]], "nearest_image_Å": 12.4}, "run_times": ["r²SCAN relaxation in VASP, with core levels and a triplet's single point (144 atoms): 899 s on 16 vCPUs (Intel Xeon).", "r²SCAN relaxation of the perfect cell in VASP, with core levels and Bader charges (144 atoms): 341 s on 16 vCPUs (AMD EPYC).", "r²SCAN relaxation in VASP, with core levels, a triplet's single point and Bader charges (144 atoms): 707 s on 16 vCPUs (AMD EPYC).", "r²SCAN single point in VASP, and its Bader charges in critic2, 3 runs (144 atoms): 200 to 326 s each on 16 vCPUs (AMD EPYC).", "r²SCAN single points without a core hole and with each, in VASP, from a semilocal warm-up, 4 runs (144 atoms): 580 to 1,476 s each on 16 vCPUs (AMD EPYC, Intel Xeon).", "HSE06 single point without a core hole, in VASP, from a semilocal warm-up, 3 runs (144 atoms): 1,096 to 1,950 s each on 16 vCPUs (AMD EPYC, Intel Xeon).", "HSE06 single point with a core hole, in VASP, from a semilocal warm-up, 7 runs (144 atoms): 1,254 to 2,152 s each on 16 vCPUs (AMD EPYC, Intel Xeon).", "PBEsol single points without a core hole and with each, in VASP, from a semilocal warm-up, 4 runs (144 atoms): 345 to 666 s each on 16 vCPUs (AMD EPYC).", "PBEsol single point without a core hole, in VASP, from a semilocal warm-up (144 atoms): 222 s on 16 vCPUs (AMD EPYC)."]}